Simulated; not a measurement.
{"material": "NiGe on c-BN(110)", "family": "contacts to nitride semiconductors", "design": {"semiconductor": "c-BN", "face": "(110)", "contact": "NiGe"}, "name": "NiGe on c-BN(110)", "semiconductor": "c-BN", "semiconductor_face": "(110)", "contact": "NiGe", "contact_structure": "MnP type", "contact_space_group": "Pnma", "spin": "none, so any magnetic order is left out", "terminating_element": null, "segregated_element": null, "method": "Periodic cells of alternating semiconductor and contact, each with two interfaces and its own orientation of the contact, which takes the strain. The learned potential PET-MAD chose each cell's endings and arrangement. Our DFT code then relaxed all but the semiconductor's middle in r²SCAN (PAW, 480 eV). A barrier joins r²SCAN's Fermi level to the bulk's HSE06 band edges through the electrostatic potential in that middle, with spin–orbit coupling in the valence edge. It and the interface energy are means of the cell's two interfaces. The interface energy is against the bulk semiconductor and the strained contact, whose strain energy is the learned potential's, at the chemical potentials given, which are in the middle of any range that is left free, and against the pure element for any added atoms. That with no reservoir has each cell at the potentials that favour it least, of those that the two crystals allow. A relaxation has settled once its forces are under 0.12 eV/Å and the next step promises under 0.03 eV, or once they are under 0.35 eV/Å and two steps have gained under 0.03 eV.", "check_against_measurements": {"summary": "This method failed its comparison with measurements on such contacts. Against published electron barriers of 13 contacts on GaN and AlN, it was 1.16 eV off (root mean square), though studies of n-type and p-type layers differ by more than that among themselves. Within one study, the difference between two contacts was 1.00 eV off, which is worse than the 0.42 eV of predicting none. AlGaN₂, BN, most compounds and interface energies are unchecked. That comparison came before the search was made to favour stoichiometric faces, and a rerun of most of its cases was still worse than predicting none. The calculated gaps of GaN and AlN are 3.15 and 5.61 eV, against a measured 3.43 (Liu et al., MRS Proceedings) and 6.02 (Physical Review B 82, 075208, 2010). So these values are this method's, and aren't known to be a real contact's.", "properties": {}}, "notes": ["every interface is clean and at 0 K; the search lets the outer 3 to 4 Å of each crystal mix, which for a reactive metal can take up most or all of the contact, as that may be only 11 Å thick", "the search is short and can miss the lowest arrangement, and the barriers have no image lowering or band bending", "the k-mesh is shifted to leave out the zone's centre, so states at a band's very edge aren't sampled; a negative barrier means that the Fermi level lies in the band, and its size is rough", "VASP supplied the band edges' small steps from the k-mesh to the true extrema, and the spin–orbit shift", "in choosing the cells, any more or less N than a stoichiometric face has was priced at whichever end of the semiconductor's range of chemical potentials favours it least"], "electron_barrier_eV": 2.97, "hole_barrier_eV": 2.81, "hse06_band_gap_eV": 5.78, "interface_energy_J_per_m2": 3.82, "interface_energy_with_no_reservoir_J_per_m2": 4.0, "values_are": "means over the cells", "cells_without_a_result": 0, "barrier_standard_error_eV": 0.16, "barrier_standard_error_is": "from the 0.27 eV by which such a contact's cells usually scatter", "chemical_potentials_against_the_elements_eV": {"B": -1.32, "N": -1.32, "Ni": -0.26, "Ge": -0.26}, "cells": [{"contact_face": "(001)", "contact_strains_percent": [4.7, -3.8], "area_angstrom2": 36.9, "formula": "B60Ge20N60Ni24", "electron_barrier_eV": 2.97, "hole_barrier_eV": 2.81, "interface_energy_J_per_m2": 3.84, "k_mesh": [4, 4, 1], "largest_force_eV_per_angstrom": 0.348, "relaxation_settled": true, "thickest_mixed_layer_angstrom": 0.0, "contact_atoms": 44, "contact_atoms_over_3.6_angstrom_from_the_semiconductors": 32, "structure_from_the_learned_potential": {"lattice_angstrom": [[5.11, 3.613, 0.0], [-5.11, 3.613, 0.0], [0.013, 1.783, 36.103]], "species": ["Ni", "Ni", "Ge", "Ge", "Ge", "Ge", "Ni", "Ni", "Ni", "Ni", "N", "N", "N", "N", "B", "B", "B", "B", "N", "B", "N", "N", "N", "B", "B", "B", "N", "N", "N", "N", "B", "B", "B", "B", "B", "B", "B", "B", "N", "N", "N", "N", "B", "B", "N", "N", "B", "N", "B", "N", "N", "N", "N", "N", "B", "B", "B", "B", "N", "N", "N", "N", "B", "B", "B", "B", "N", "N", "N", "N", "B", "B", "B", "B", "N", "N", "N", "N", "B", "B", "B", "B", "N", "N", "N", "N", "B", "B", "B", "B", "N", "N", "N", "N", "B", "B", "B", "B", "B", "N", "N", "N", "B", "N", "B", "B", "N", "B", "B", "N", "B", "B", "N", "N", "B", "B", "N", "N", "N", "N", "B", "B", "B", "B", "B", "B", "N", "N", "N", "N", "Ni", "Ni", "Ni", "Ni", "Ge", "Ge", "Ge", "Ge", "Ni", "Ni", "Ni", "Ni", "Ge", "Ge", "Ge", "Ge", "Ni", "Ni", "Ni", "Ni", "Ge", "Ge", "Ge", "Ge", "Ni", "Ni", "Ni", "Ni", "Ge", "Ge", "Ge", "Ge", "Ni", "Ni"], "cartesian_positions_angstrom": [[-2.623, 3.743, -14.062], [2.487, 3.743, -14.061], [1.062, 1.935, -13.308], [1.062, 5.548, -13.309], [3.973, 3.968, -12.282], [-1.139, 3.967, -12.282], [2.532, 2.214, -11.453], [-2.578, 2.211, -11.452], [-0.028, 2.1, -11.274], [-0.029, 5.712, -11.278], [-2.556, 2.638, -9.526], [2.557, 2.637, -9.527], [-0.0, 2.65, -9.463], [-0.001, 6.266, -9.47], [1.277, 1.914, -9.412], [-1.276, 1.912, -9.408], [1.276, 5.528, -9.418], [-1.274, 5.522, -9.41], [-3.83, 4.482, -8.306], [-2.553, 3.618, -8.299], [3.827, 4.484, -8.307], [1.278, 4.484, -8.311], [-1.278, 4.484, -8.307], [2.551, 3.619, -8.305], [0.001, 3.624, -8.283], [0.001, 0.014, -8.289], [2.555, 2.703, -7.015], [0.001, 6.324, -7.001], [-2.556, 2.695, -7.014], [-0.002, 2.702, -7.003], [1.278, 1.799, -6.989], [-1.278, 1.799, -6.991], [-1.276, 5.415, -6.993], [1.277, 5.412, -6.993], [0.001, -0.001, -5.72], [2.555, 3.609, -5.727], [-0.0, 3.607, -5.722], [-2.562, 3.607, -5.73], [-1.283, 4.509, -5.733], [1.274, 0.894, -5.734], [1.278, 4.507, -5.735], [-1.28, 0.892, -5.736], [1.276, 5.426, -4.454], [-1.275, 5.429, -4.449], [-2.551, 2.706, -4.465], [-0.003, 2.701, -4.462], [1.282, 1.807, -4.453], [0.001, 6.33, -4.462], [-1.279, 1.8, -4.451], [2.553, 2.712, -4.466], [1.278, 4.517, -3.194], [-1.278, 4.517, -3.194], [-1.278, 0.903, -3.194], [1.278, 0.903, -3.194], [-2.555, 3.613, -3.194], [0.0, 0.0, -3.194], [0.0, 3.613, -3.194], [2.555, 3.613, -3.194], [-2.555, 2.71, -1.916], [0.0, 6.323, -1.916], [0.0, 2.71, -1.916], [2.555, 2.71, -1.916], [-1.278, 5.42, -1.916], [1.278, 1.807, -1.916], [1.278, 5.42, -1.916], [-1.278, 1.807, -1.916], [-1.278, 4.517, -0.639], [1.278, 0.903, -0.639], [1.278, 4.517, -0.639], [-1.278, 0.903, -0.639], [-5.11, 3.613, -0.639], [2.555, 3.613, -0.639], [-2.555, 3.613, -0.639], [0.0, 3.613, -0.639], [0.0, 6.323, 0.639], [2.555, 2.71, 0.639], [-2.555, 2.71, 0.639], [0.0, 2.71, 0.639], [1.278, 1.807, 0.639], [-1.278, 1.807, 0.639], [-1.278, 5.42, 0.639], [1.278, 5.42, 0.639], [1.278, 0.903, 1.916], [-1.278, 0.903, 1.916], [-1.278, 4.517, 1.916], [1.278, 4.517, 1.916], [2.555, 3.613, 1.916], [0.0, 3.613, 1.916], [-5.11, 3.613, 1.916], [-2.555, 3.613, 1.916], [2.555, 2.71, 3.194], [0.0, 2.71, 3.194], [0.0, 6.323, 3.194], [-2.555, 2.71, 3.194], [-1.278, 1.807, 3.194], [1.278, 5.42, 3.194], [1.278, 1.807, 3.194], [-1.278, 5.42, 3.194], [0.002, 0.0, 4.456], [-1.279, 4.521, 4.469], [1.28, 0.907, 4.469], [-1.28, 0.902, 4.467], [-0.001, 3.614, 4.456], [1.28, 4.515, 4.466], [-2.552, 3.614, 4.458], [2.556, 3.61, 4.461], [0.002, 6.316, 5.738], [1.281, 5.418, 5.716], [1.278, 1.808, 5.72], [-0.001, 2.704, 5.738], [-1.275, 5.42, 5.721], [-1.277, 1.803, 5.718], [2.556, 2.698, 5.748], [-2.554, 2.698, 5.744], [-0.002, 3.626, 7.02], [0.005, 0.011, 7.022], [-1.278, 4.495, 7.037], [1.28, 4.489, 7.031], [-3.829, 4.497, 7.036], [3.833, 4.485, 7.029], [2.558, 3.617, 7.038], [-2.552, 3.621, 7.033], [1.274, 5.538, 8.133], [1.278, 1.935, 8.136], [-1.278, 5.547, 8.146], [-1.274, 1.924, 8.139], [0.001, 6.273, 8.202], [-0.001, 2.661, 8.2], [2.556, 2.654, 8.268], [-2.555, 2.642, 8.254], [0.024, 5.702, 10.005], [0.024, 2.091, 10.004], [2.57, 2.207, 10.185], [-2.54, 2.21, 10.18], [1.139, 3.959, 11.008], [-3.974, 3.959, 11.007], [-1.072, 5.531, 12.034], [-1.073, 1.918, 12.032], [-2.494, 3.725, 12.791], [2.616, 3.725, 12.792], [0.044, 0.112, 13.277], [0.044, 3.725, 13.277], [1.513, 1.92, 13.942], [1.513, 5.534, 13.942], [-1.507, 3.724, 15.03], [3.603, 3.724, 15.031], [-0.033, 5.531, 15.704], [-0.033, 1.917, 15.704], [2.519, 1.917, 16.201], [-2.591, 1.917, 16.201], [-4.072, 3.723, 16.877], [1.038, 3.724, 16.877], [-1.032, 5.529, 17.954], [-1.031, 1.916, 17.954], [-2.512, 3.721, 18.629], [2.598, 3.721, 18.629], [0.04, 0.11, 19.128], [0.04, 3.723, 19.128], [1.514, 1.915, 19.799], [1.515, 5.528, 19.8], [-1.509, 3.722, 20.888], [3.601, 3.722, 20.888], [-0.038, 5.526, 21.547], [-0.038, 1.913, 21.547]]}, "structure_relaxed_in_r2scan": {"lattice_angstrom": [[5.11, 3.613, 0.0], [-5.11, 3.613, 0.0], [0.068, 1.55, 35.9]], "species": ["Ni", "Ni", "Ge", "Ge", "Ge", "Ge", "Ni", "Ni", "Ni", "Ni", "N", "N", "N", "N", "B", "B", "B", "B", "N", "B", "N", "N", "N", "B", "B", "B", "N", "N", "N", "N", "B", "B", "B", "B", "B", "B", "B", "B", "N", "N", "N", "N", "B", "B", "N", "N", "B", "N", "B", "N", "N", "N", "N", "N", "B", "B", "B", "B", "N", "N", "N", "N", "B", "B", "B", "B", "N", "N", "N", "N", "B", "B", "B", "B", "N", "N", "N", "N", "B", "B", "B", "B", "N", "N", "N", "N", "B", "B", "B", "B", "N", "N", "N", "N", "B", "B", "B", "B", "B", "N", "N", "N", "B", "N", "B", "B", "N", "B", "B", "N", "B", "B", "N", "N", "B", "B", "N", "N", "N", "N", "B", "B", "B", "B", "B", "B", "N", "N", "N", "N", "Ni", "Ni", "Ni", "Ni", "Ge", "Ge", "Ge", "Ge", "Ni", "Ni", "Ni", "Ni", "Ge", "Ge", "Ge", "Ge", "Ni", "Ni", "Ni", "Ni", "Ge", "Ge", "Ge", "Ge", "Ni", "Ni", "Ni", "Ni", "Ge", "Ge", "Ge", "Ge", "Ni", "Ni"], "cartesian_positions_angstrom": [[-2.64, 4.184, -13.961], [2.47, 4.184, -13.961], [1.029, 2.321, -13.327], [1.028, 5.934, -13.327], [4.042, 4.021, -12.297], [-1.067, 4.021, -12.297], [2.548, 2.115, -11.445], [-2.562, 2.115, -11.445], [-0.011, 2.18, -11.292], [-0.011, 5.794, -11.291], [-2.56, 2.651, -9.547], [2.551, 2.651, -9.546], [-0.002, 2.668, -9.464], [-0.002, 6.282, -9.462], [1.272, 1.92, -9.442], [-1.278, 1.928, -9.427], [1.271, 5.533, -9.441], [-1.277, 5.54, -9.426], [-3.832, 4.493, -8.319], [-2.56, 3.626, -8.336], [3.825, 4.494, -8.321], [1.279, 4.497, -8.314], [-1.285, 4.495, -8.318], [2.548, 3.627, -8.336], [-0.001, 3.635, -8.31], [-0.002, 0.017, -8.303], [2.551, 2.709, -7.028], [-0.002, 6.317, -7.005], [-2.555, 2.711, -7.026], [-0.003, 2.711, -7.012], [1.276, 1.81, -7.022], [-1.281, 1.81, -7.02], [-1.284, 5.423, -7.017], [1.28, 5.423, -7.015], [0.0, -0.001, -5.746], [2.559, 3.612, -5.75], [0.001, 3.607, -5.742], [-2.559, 3.615, -5.749], [-1.278, 4.514, -5.75], [1.276, 0.907, -5.749], [1.28, 4.512, -5.748], [-1.276, 0.907, -5.749], [1.277, 5.417, -4.471], [-1.273, 5.418, -4.471], [-2.558, 2.71, -4.47], [0.001, 2.706, -4.463], [1.282, 1.807, -4.469], [0.003, 6.326, -4.468], [-1.28, 1.807, -4.469], [2.56, 2.709, -4.47], [1.278, 4.517, -3.194], [-1.278, 4.517, -3.194], [-1.278, 0.903, -3.194], [1.278, 0.903, -3.194], [-2.555, 3.613, -3.194], [0.0, 0.0, -3.194], [0.0, 3.613, -3.194], [2.555, 3.613, -3.194], [-2.555, 2.71, -1.916], [0.0, 6.323, -1.916], [0.0, 2.71, -1.916], [2.555, 2.71, -1.916], [-1.278, 5.42, -1.916], [1.278, 1.807, -1.916], [1.278, 5.42, -1.916], [-1.278, 1.807, -1.916], [-1.278, 4.517, -0.639], [1.278, 0.903, -0.639], [1.278, 4.517, -0.639], [-1.278, 0.903, -0.639], [-5.11, 3.613, -0.639], [2.555, 3.613, -0.639], [-2.555, 3.613, -0.639], [0.0, 3.613, -0.639], [0.0, 6.323, 0.639], [2.555, 2.71, 0.639], [-2.555, 2.71, 0.639], [0.0, 2.71, 0.639], [1.278, 1.807, 0.639], [-1.278, 1.807, 0.639], [-1.278, 5.42, 0.639], [1.278, 5.42, 0.639], [1.278, 0.903, 1.916], [-1.278, 0.903, 1.916], [-1.278, 4.517, 1.916], [1.278, 4.517, 1.916], [2.555, 3.613, 1.916], [0.0, 3.613, 1.916], [-5.11, 3.613, 1.916], [-2.555, 3.613, 1.916], [2.555, 2.71, 3.194], [0.0, 2.71, 3.194], [0.0, 6.323, 3.194], [-2.555, 2.71, 3.194], [-1.278, 1.807, 3.194], [1.278, 5.42, 3.194], [1.278, 1.807, 3.194], [-1.278, 5.42, 3.194], [0.0, -0.005, 4.47], [-1.273, 4.512, 4.472], [1.278, 0.901, 4.474], [-1.277, 0.901, 4.474], [0.004, 3.607, 4.47], [1.279, 4.517, 4.475], [-2.553, 3.614, 4.471], [2.556, 3.613, 4.472], [-0.001, 6.324, 5.742], [1.283, 5.432, 5.74], [1.284, 1.815, 5.739], [0.002, 2.71, 5.742], [-1.283, 5.428, 5.738], [-1.282, 1.817, 5.74], [2.555, 2.722, 5.757], [-2.555, 2.722, 5.756], [-0.002, 3.642, 7.033], [-0.002, 0.029, 7.034], [-1.278, 4.506, 7.038], [1.278, 4.506, 7.039], [-3.829, 4.503, 7.038], [3.832, 4.507, 7.039], [2.558, 3.645, 7.061], [-2.55, 3.64, 7.064], [1.275, 5.54, 8.155], [1.277, 1.929, 8.152], [-1.28, 5.535, 8.171], [-1.278, 1.921, 8.173], [-0.004, 6.284, 8.191], [-0.002, 2.672, 8.192], [2.555, 2.664, 8.265], [-2.555, 2.658, 8.266], [0.016, 5.674, 9.992], [0.017, 2.06, 9.991], [2.555, 2.064, 10.155], [-2.555, 2.062, 10.155], [1.09, 3.914, 11.005], [-4.019, 3.914, 11.004], [-1.038, 5.688, 12.031], [-1.038, 2.074, 12.03], [-2.459, 3.923, 12.709], [2.65, 3.923, 12.708], [0.067, 0.271, 13.304], [0.067, 3.884, 13.304], [1.607, 2.101, 13.879], [1.607, 5.714, 13.879], [-1.525, 3.936, 14.994], [3.585, 3.936, 14.994], [0.005, 5.749, 15.555], [0.005, 2.136, 15.555], [2.556, 2.127, 16.186], [-2.554, 2.126, 16.186], [-4.093, 3.939, 16.768], [1.017, 3.939, 16.768], [-0.938, 5.747, 17.852], [-0.938, 2.133, 17.852], [-2.475, 3.935, 18.433], [2.635, 3.935, 18.433], [0.073, 0.327, 19.061], [0.073, 3.94, 19.061], [1.613, 2.127, 19.63], [1.613, 5.74, 19.63], [-1.534, 3.906, 20.737], [3.575, 3.906, 20.737], [0.006, 5.68, 21.287], [0.006, 2.066, 21.287]]}}, {"contact_face": "(101)", "contact_strains_percent": [4.7, -2.5], "area_angstrom2": 55.4, "formula": "B90Ge32N90Ni32", "electron_barrier_eV": 2.85, "hole_barrier_eV": 2.93, "interface_energy_J_per_m2": 3.63, "k_mesh": [4, 4, 1], "largest_force_eV_per_angstrom": 0.141, "relaxation_settled": true, "thickest_mixed_layer_angstrom": 0.0, "contact_atoms": 64, "contact_atoms_over_3.6_angstrom_from_the_semiconductors": 44, "structure_from_the_learned_potential": {"lattice_angstrom": [[0.0, 7.227, 0.0], [-7.665, 0.0, 0.0], [-1.424, -1.809, 35.071]], "species": ["Ni", "Ni", "Ge", "Ge", "Ni", "Ni", "Ge", "Ge", "Ge", "Ge", "Ni", "Ni", "Ge", "Ge", "Ni", "Ni", "N", "N", "N", "N", "B", "B", "N", "N", "B", "B", "B", "B", "B", "N", "B", "N", "N", "N", "B", "B", "N", "N", "B", "B", "N", "N", "B", "B", "N", "N", "B", "N", "B", "B", "B", "N", "N", "B", "N", "N", "N", "B", "N", "B", "B", "B", "B", "N", "N", "N", "N", "N", "N", "N", "B", "B", "B", "B", "B", "B", "N", "N", "N", "N", "N", "N", "B", "B", "B", "B", "B", "B", "N", "N", "N", "N", "N", "N", "B", "B", "B", "B", "B", "B", "N", "N", "N", "N", "N", "N", "B", "B", "B", "B", "B", "B", "N", "N", "N", "N", "N", "N", "B", "B", "B", "B", "B", "B", "N", "N", "N", "N", "N", "N", "B", "B", "B", "B", "B", "B", "N", "B", "B", "N", "N", "N", "N", "B", "B", "B", "N", "B", "N", "N", "N", "B", "B", "N", "B", "B", "N", "B", "N", "B", "B", "B", "B", "B", "N", "N", "B", "B", "N", "N", "N", "N", "B", "B", "N", "N", "B", "N", "N", "B", "N", "B", "N", "B", "B", "B", "B", "B", "N", "B", "N", "B", "N", "N", "N", "N", "Ni", "Ni", "Ge", "Ge", "Ni", "Ni", "Ge", "Ge", "Ge", "Ge", "Ni", "Ni", "Ge", "Ge", "Ni", "Ni", "Ni", "Ni", "Ni", "Ni", "Ge", "Ge", "Ge", "Ge", "Ge", "Ge", "Ge", "Ge", "Ni", "Ni", "Ni", "Ni", "Ni", "Ni", "Ni", "Ni", "Ge", "Ge", "Ge", "Ge", "Ge", "Ge", "Ge", "Ge", "Ni", "Ni", "Ni", "Ni"], "cartesian_positions_angstrom": [[-6.938, 0.274, -12.397], [-6.937, 3.888, -12.397], [-4.615, 0.27, -12.227], [-4.615, 3.883, -12.228], [-3.028, 5.659, -12.248], [-3.028, 2.046, -12.247], [-1.595, 3.898, -11.481], [-1.595, 0.286, -11.482], [-7.168, 5.684, -10.817], [-7.168, 2.072, -10.817], [-5.755, 0.235, -10.126], [-5.752, 3.848, -10.126], [-4.044, 5.698, -9.962], [-4.042, 2.081, -9.96], [-1.676, 5.802, -9.898], [-1.676, 2.189, -9.894], [-1.289, 0.892, -8.315], [-1.285, 4.506, -8.327], [-6.386, 4.416, -8.266], [-6.396, 0.804, -8.265], [-2.54, 0.042, -8.236], [-2.542, 3.661, -8.234], [-3.826, 4.486, -8.235], [-3.827, 0.861, -8.232], [-5.105, 0.06, -8.174], [-5.096, 3.673, -8.174], [-0.014, 3.759, -8.123], [-0.019, 0.14, -8.126], [-6.38, 1.811, -7.052], [-0.011, 2.69, -7.057], [-6.38, 5.417, -7.049], [-0.008, 6.305, -7.054], [-5.097, 2.664, -7.026], [-5.105, 6.282, -7.025], [-1.289, 1.807, -7.02], [-1.287, 5.421, -7.034], [-2.549, 2.694, -7.017], [-2.55, 6.305, -7.018], [-3.81, 1.789, -7.005], [-3.818, 5.409, -7.006], [-6.395, 0.898, -5.759], [-6.4, 4.506, -5.755], [-5.113, 3.606, -5.73], [-5.115, -0.011, -5.724], [-1.278, 0.902, -5.742], [-1.278, 4.517, -5.754], [-2.551, -0.005, -5.724], [-3.834, 0.888, -5.729], [-7.674, 3.612, -5.722], [-0.004, 0.002, -5.72], [-2.549, 3.608, -5.722], [-3.829, 4.502, -5.736], [-7.663, 6.312, -4.473], [-6.386, 1.799, -4.465], [-7.663, 2.699, -4.474], [-5.114, 6.313, -4.468], [-5.117, 2.703, -4.471], [-6.387, 5.411, -4.465], [-2.562, 6.312, -4.468], [-3.837, 1.802, -4.454], [-3.836, 5.409, -4.457], [-1.281, 5.416, -4.463], [-1.279, 1.804, -4.456], [-2.557, 2.698, -4.467], [-1.278, 4.517, -3.194], [-1.278, 0.903, -3.194], [-6.387, 4.517, -3.194], [-6.387, 0.903, -3.194], [-3.832, 4.517, -3.194], [-3.832, 0.903, -3.194], [0.0, 0.0, -3.194], [0.0, 3.613, -3.194], [-5.11, 0.0, -3.194], [-5.11, 3.613, -3.194], [-2.555, 0.0, -3.194], [-2.555, 3.613, -3.194], [0.0, 6.323, -1.916], [0.0, 2.71, -1.916], [-5.11, 6.323, -1.916], [-5.11, 2.71, -1.916], [-2.555, 6.323, -1.916], [-2.555, 2.71, -1.916], [-6.387, 1.807, -1.916], [-6.387, 5.42, -1.916], [-3.832, 1.807, -1.916], [-3.832, 5.42, -1.916], [-1.278, 1.807, -1.916], [-1.278, 5.42, -1.916], [-6.387, 0.903, -0.639], [-6.387, 4.517, -0.639], [-3.832, 0.903, -0.639], [-3.832, 4.517, -0.639], [-1.278, 0.903, -0.639], [-1.278, 4.517, -0.639], [-5.11, 3.613, -0.639], [-5.11, 7.227, -0.639], [-2.555, 3.613, -0.639], [-2.555, 7.227, -0.639], [0.0, 3.613, -0.639], [0.0, 7.227, -0.639], [-5.11, 2.71, 0.639], [-5.11, 6.323, 0.639], [-2.555, 2.71, 0.639], [-2.555, 6.323, 0.639], [-7.665, 2.71, 0.639], [-7.665, 6.323, 0.639], [-3.832, 5.42, 0.639], [-3.832, 1.807, 0.639], [-1.278, 5.42, 0.639], [-1.278, 1.807, 0.639], [-6.387, 5.42, 0.639], [-6.387, 1.807, 0.639], [-3.832, 4.517, 1.916], [-3.832, 0.903, 1.916], [-1.278, 4.517, 1.916], [-1.278, 0.903, 1.916], [-6.387, 4.517, 1.916], [-6.387, 0.903, 1.916], [-2.555, 0.0, 1.916], [-2.555, 3.613, 1.916], [0.0, 0.0, 1.916], [0.0, 3.613, 1.916], [-5.11, 0.0, 1.916], [-5.11, 3.613, 1.916], [-2.555, 6.323, 3.194], [-2.555, 2.71, 3.194], [0.0, 6.323, 3.194], [0.0, 2.71, 3.194], [-5.11, 6.323, 3.194], [-5.11, 2.71, 3.194], [-1.278, 1.807, 3.194], [-1.278, 5.42, 3.194], [-6.387, 1.807, 3.194], [-6.387, 5.42, 3.194], [-3.832, 1.807, 3.194], [-3.832, 5.42, 3.194], [-1.282, 0.905, 4.471], [-7.66, 3.615, 4.457], [-5.107, -0.0, 4.459], [-6.385, 4.515, 4.472], [-3.832, 4.513, 4.472], [-3.836, 0.904, 4.469], [-1.272, 4.514, 4.466], [-2.55, 3.616, 4.459], [-2.558, 0.0, 4.457], [-5.108, 3.618, 4.456], [-6.386, 0.901, 4.474], [-0.002, 0.002, 4.459], [-7.667, 2.708, 5.738], [-2.554, 6.317, 5.734], [-2.554, 2.705, 5.737], [-1.276, 1.804, 5.736], [-3.83, 1.805, 5.737], [-5.112, 6.32, 5.744], [-1.278, 5.413, 5.731], [-6.387, 1.81, 5.743], [-5.108, 2.709, 5.739], [-6.387, 5.419, 5.739], [-7.665, 6.317, 5.74], [-3.83, 5.42, 5.737], [-5.111, 0.009, 6.998], [-2.552, -0.004, 6.995], [-7.665, 3.607, 6.999], [-2.56, 3.609, 7.001], [-1.283, 4.502, 7.004], [-1.28, 0.894, 7.004], [-7.668, -0.006, 7.002], [-5.107, 3.615, 6.994], [-3.829, 0.896, 7.018], [-3.836, 4.515, 7.021], [-6.383, 4.508, 7.022], [-6.391, 0.9, 7.027], [-1.29, 1.791, 8.274], [-1.3, 5.405, 8.274], [-2.563, 6.309, 8.29], [-2.558, 2.686, 8.29], [-3.82, 5.418, 8.303], [-7.68, 6.281, 8.302], [-0.008, 2.667, 8.295], [-3.814, 1.798, 8.296], [-5.099, 6.303, 8.331], [-6.396, 5.418, 8.321], [-5.093, 2.683, 8.327], [-6.394, 1.807, 8.323], [-5.088, 3.761, 9.389], [-5.097, 0.154, 9.392], [-7.675, 0.067, 9.448], [-0.006, 3.672, 9.446], [-1.291, 0.868, 9.503], [-2.574, 0.04, 9.515], [-1.283, 4.476, 9.499], [-2.569, 3.65, 9.512], [-6.381, 4.418, 9.541], [-6.388, 0.816, 9.547], [-3.822, 0.897, 9.595], [-3.816, 4.507, 9.596], [-3.44, 2.2, 11.169], [-3.441, 5.813, 11.169], [-1.072, 2.081, 11.238], [-1.073, 5.693, 11.235], [-7.025, 3.848, 11.402], [-7.027, 0.236, 11.404], [-5.614, 5.685, 12.099], [-5.613, 2.071, 12.098], [-3.516, 3.902, 12.758], [-3.516, 0.289, 12.758], [-2.083, 2.046, 13.524], [-2.083, 5.659, 13.523], [-0.498, 3.882, 13.505], [-0.498, 0.268, 13.506], [-5.841, 3.889, 13.677], [-5.841, 0.276, 13.678], [-7.576, 2.067, 15.045], [-7.576, 5.68, 15.045], [-3.674, 0.266, 15.103], [-3.674, 3.879, 15.102], [-5.244, 2.08, 15.152], [-5.244, 5.693, 15.152], [-2.231, 2.074, 15.851], [-2.231, 5.687, 15.85], [-7.738, 0.264, 16.626], [-7.738, 3.877, 16.626], [-4.716, 0.265, 17.379], [-4.716, 3.879, 17.379], [-6.29, 2.073, 17.389], [-6.29, 5.687, 17.389], [-2.396, 0.268, 17.43], [-2.396, 3.881, 17.429], [-4.136, 2.072, 18.918], [-4.137, 5.685, 18.918], [-0.242, 0.267, 18.96], [-0.242, 3.88, 18.96], [-1.817, 2.073, 18.969], [-1.817, 5.687, 18.969], [-6.46, 2.072, 19.723], [-6.46, 5.685, 19.723], [-4.303, 0.264, 20.498], [-4.303, 3.877, 20.498], [-1.29, 0.27, 21.197], [-1.29, 3.883, 21.197], [-2.858, 2.07, 21.246], [-2.858, 5.683, 21.246], [-6.623, 0.262, 21.303], [-6.623, 3.876, 21.303]]}, "structure_relaxed_in_r2scan": {"lattice_angstrom": [[0.0, 7.227, 0.0], [-7.665, 0.0, 0.0], [-1.388, -1.81, 35.114]], "species": ["Ni", "Ni", "Ge", "Ge", "Ni", "Ni", "Ge", "Ge", "Ge", "Ge", "Ni", "Ni", "Ge", "Ge", "Ni", "Ni", "N", "N", "N", "N", "B", "B", "N", "N", "B", "B", "B", "B", "B", "N", "B", "N", "N", "N", "B", "B", "N", "N", "B", "B", "N", "N", "B", "B", "N", "N", "B", "N", "B", "B", "B", "N", "N", "B", "N", "N", "N", "B", "N", "B", "B", "B", "B", "N", "N", "N", "N", "N", "N", "N", "B", "B", "B", "B", "B", "B", "N", "N", "N", "N", "N", "N", "B", "B", "B", "B", "B", "B", "N", "N", "N", "N", "N", "N", "B", "B", "B", "B", "B", "B", "N", "N", "N", "N", "N", "N", "B", "B", "B", "B", "B", "B", "N", "N", "N", "N", "N", "N", "B", "B", "B", "B", "B", "B", "N", "N", "N", "N", "N", "N", "B", "B", "B", "B", "B", "B", "N", "B", "B", "N", "N", "N", "N", "B", "B", "B", "N", "B", "N", "N", "N", "B", "B", "N", "B", "B", "N", "B", "N", "B", "B", "B", "B", "B", "N", "N", "B", "B", "N", "N", "N", "N", "B", "B", "N", "N", "B", "N", "N", "B", "N", "B", "N", "B", "B", "B", "B", "B", "N", "B", "N", "B", "N", "N", "N", "N", "Ni", "Ni", "Ge", "Ge", "Ni", "Ni", "Ge", "Ge", "Ge", "Ge", "Ni", "Ni", "Ge", "Ge", "Ni", "Ni", "Ni", "Ni", "Ni", "Ni", "Ge", "Ge", "Ge", "Ge", "Ge", "Ge", "Ge", "Ge", "Ni", "Ni", "Ni", "Ni", "Ni", "Ni", "Ni", "Ni", "Ge", "Ge", "Ge", "Ge", "Ge", "Ge", "Ge", "Ge", "Ni", "Ni", "Ni", "Ni"], "cartesian_positions_angstrom": [[-6.911, 0.334, -12.405], [-6.911, 3.947, -12.405], [-4.591, 0.319, -12.208], [-4.591, 3.932, -12.208], [-3.035, 5.709, -12.279], [-3.035, 2.096, -12.279], [-1.573, 3.944, -11.46], [-1.573, 0.331, -11.46], [-7.186, 5.756, -10.811], [-7.186, 2.142, -10.811], [-5.771, 0.315, -10.143], [-5.771, 3.928, -10.144], [-4.056, 5.742, -9.936], [-4.056, 2.128, -9.936], [-1.708, 5.806, -9.914], [-1.708, 2.193, -9.914], [-1.289, 0.912, -8.306], [-1.289, 4.525, -8.306], [-6.392, 4.431, -8.283], [-6.391, 0.818, -8.282], [-2.544, 0.044, -8.281], [-2.544, 3.657, -8.28], [-3.826, 4.501, -8.23], [-3.826, 0.887, -8.23], [-5.09, 0.066, -8.197], [-5.09, 3.68, -8.198], [-0.021, 3.762, -8.147], [-0.021, 0.148, -8.147], [-6.38, 1.818, -7.073], [-0.011, 2.703, -7.057], [-6.382, 5.432, -7.074], [-0.012, 6.317, -7.056], [-5.102, 2.684, -7.033], [-5.102, 6.297, -7.032], [-1.294, 1.819, -7.04], [-1.294, 5.432, -7.04], [-2.554, 2.71, -7.02], [-2.554, 6.323, -7.022], [-3.814, 1.803, -7.01], [-3.815, 5.417, -7.01], [-6.391, 0.902, -5.76], [-6.389, 4.519, -5.76], [-5.112, 3.61, -5.743], [-5.11, -0.0, -5.744], [-1.279, 0.907, -5.744], [-1.275, 4.518, -5.744], [-2.553, -0.001, -5.742], [-3.829, 0.899, -5.729], [-7.665, 3.623, -5.74], [-0.004, 0.01, -5.738], [-2.554, 3.616, -5.742], [-3.833, 4.512, -5.73], [-7.663, 6.321, -4.474], [-6.387, 1.804, -4.478], [-7.664, 2.709, -4.475], [-5.113, 6.323, -4.471], [-5.113, 2.708, -4.47], [-6.386, 5.418, -4.477], [-2.554, 6.32, -4.466], [-3.832, 1.805, -4.466], [-3.833, 5.418, -4.466], [-1.278, 5.419, -4.471], [-1.279, 1.806, -4.47], [-2.554, 2.709, -4.468], [-1.278, 4.517, -3.194], [-1.278, 0.903, -3.194], [-6.387, 4.517, -3.194], [-6.387, 0.903, -3.194], [-3.832, 4.517, -3.194], [-3.832, 0.903, -3.194], [0.0, 0.0, -3.194], [0.0, 3.613, -3.194], [-5.11, 0.0, -3.194], [-5.11, 3.613, -3.194], [-2.555, 0.0, -3.194], [-2.555, 3.613, -3.194], [0.0, 6.323, -1.916], [0.0, 2.71, -1.916], [-5.11, 6.323, -1.916], [-5.11, 2.71, -1.916], [-2.555, 6.323, -1.916], [-2.555, 2.71, -1.916], [-6.387, 1.807, -1.916], [-6.387, 5.42, -1.916], [-3.832, 1.807, -1.916], [-3.832, 5.42, -1.916], [-1.278, 1.807, -1.916], [-1.278, 5.42, -1.916], [-6.387, 0.903, -0.639], [-6.387, 4.517, -0.639], [-3.832, 0.903, -0.639], [-3.832, 4.517, -0.639], [-1.278, 0.903, -0.639], [-1.278, 4.517, -0.639], [-5.11, 3.613, -0.639], [-5.11, 7.227, -0.639], [-2.555, 3.613, -0.639], [-2.555, 7.227, -0.639], [0.0, 3.613, -0.639], [0.0, 7.227, -0.639], [-5.11, 2.71, 0.639], [-5.11, 6.323, 0.639], [-2.555, 2.71, 0.639], [-2.555, 6.323, 0.639], [-7.665, 2.71, 0.639], [-7.665, 6.323, 0.639], [-3.832, 5.42, 0.639], [-3.832, 1.807, 0.639], [-1.278, 5.42, 0.639], [-1.278, 1.807, 0.639], [-6.387, 5.42, 0.639], [-6.387, 1.807, 0.639], [-3.832, 4.517, 1.916], [-3.832, 0.903, 1.916], [-1.278, 4.517, 1.916], [-1.278, 0.903, 1.916], [-6.387, 4.517, 1.916], [-6.387, 0.903, 1.916], [-2.555, 0.0, 1.916], [-2.555, 3.613, 1.916], [0.0, 0.0, 1.916], [0.0, 3.613, 1.916], [-5.11, 0.0, 1.916], [-5.11, 3.613, 1.916], [-2.555, 6.323, 3.194], [-2.555, 2.71, 3.194], [0.0, 6.323, 3.194], [0.0, 2.71, 3.194], [-5.11, 6.323, 3.194], [-5.11, 2.71, 3.194], [-1.278, 1.807, 3.194], [-1.278, 5.42, 3.194], [-6.387, 1.807, 3.194], [-6.387, 5.42, 3.194], [-3.832, 1.807, 3.194], [-3.832, 5.42, 3.194], [-1.277, 0.904, 4.467], [-7.664, 3.615, 4.468], [-5.112, 0.003, 4.469], [-6.386, 4.518, 4.474], [-3.833, 4.518, 4.47], [-3.834, 0.904, 4.47], [-1.277, 4.516, 4.466], [-2.556, 3.614, 4.467], [-2.555, 0.0, 4.468], [-5.11, 3.616, 4.469], [-6.388, 0.906, 4.474], [0.001, 0.001, 4.468], [-7.662, 2.711, 5.746], [-2.556, 6.324, 5.742], [-2.556, 2.709, 5.74], [-1.277, 1.806, 5.741], [-3.832, 1.808, 5.747], [-5.11, 6.324, 5.749], [-1.279, 5.417, 5.741], [-6.387, 1.809, 5.755], [-5.11, 2.713, 5.75], [-6.388, 5.422, 5.754], [-7.665, 6.323, 5.745], [-3.831, 5.422, 5.747], [-5.112, 0.01, 7.014], [-2.554, 0.003, 7.017], [-7.663, 3.615, 7.018], [-2.556, 3.614, 7.016], [-1.28, 4.513, 7.006], [-1.277, 0.901, 7.006], [-7.664, -0.001, 7.018], [-5.109, 3.623, 7.016], [-3.834, 0.904, 7.019], [-3.833, 4.519, 7.019], [-6.384, 4.52, 7.036], [-6.387, 0.907, 7.036], [-1.294, 1.804, 8.287], [-1.296, 5.418, 8.287], [-2.557, 6.324, 8.295], [-2.555, 2.71, 8.296], [-3.817, 5.433, 8.314], [-7.673, 6.298, 8.307], [-0.008, 2.687, 8.306], [-3.816, 1.82, 8.314], [-5.099, 6.32, 8.333], [-6.394, 5.434, 8.35], [-5.099, 2.705, 8.334], [-6.395, 1.82, 8.35], [-5.09, 3.764, 9.424], [-5.09, 0.152, 9.424], [-7.687, 0.067, 9.473], [-0.022, 3.681, 9.472], [-1.285, 0.888, 9.507], [-2.566, 0.044, 9.555], [-1.285, 4.502, 9.506], [-2.567, 3.657, 9.555], [-6.384, 4.433, 9.558], [-6.385, 0.82, 9.559], [-3.82, 0.913, 9.58], [-3.82, 4.526, 9.581], [-3.404, 2.193, 11.189], [-3.404, 5.806, 11.189], [-1.056, 2.13, 11.212], [-1.056, 5.743, 11.211], [-7.006, 3.928, 11.419], [-7.006, 0.315, 11.419], [-5.59, 5.756, 12.086], [-5.59, 2.142, 12.086], [-3.538, 3.944, 12.735], [-3.538, 0.331, 12.735], [-2.075, 2.095, 13.553], [-2.075, 5.708, 13.553], [-0.52, 3.931, 13.484], [-0.52, 0.318, 13.484], [-5.865, 3.946, 13.68], [-5.865, 0.333, 13.68], [-7.554, 2.115, 15.062], [-7.554, 5.728, 15.062], [-3.667, 0.325, 15.085], [-3.667, 3.939, 15.085], [-5.23, 2.137, 15.165], [-5.23, 5.751, 15.165], [-2.204, 2.125, 15.874], [-2.204, 5.738, 15.874], [-7.755, 0.317, 16.636], [-7.755, 3.93, 16.636], [-4.712, 0.322, 17.364], [-4.712, 3.935, 17.364], [-6.283, 2.129, 17.42], [-6.283, 5.742, 17.42], [-2.399, 0.316, 17.459], [-2.399, 3.93, 17.459], [-4.099, 2.122, 18.93], [-4.099, 5.736, 18.93], [-0.215, 0.322, 18.969], [-0.215, 3.936, 18.969], [-1.786, 2.128, 19.025], [-1.786, 5.741, 19.025], [-6.408, 2.123, 19.753], [-6.408, 5.736, 19.753], [-4.294, 0.317, 20.515], [-4.294, 3.93, 20.515], [-1.268, 0.329, 21.224], [-1.268, 3.942, 21.224], [-2.831, 2.13, 21.304], [-2.831, 5.744, 21.304], [-6.61, 0.307, 21.327], [-6.61, 3.921, 21.327]]}}, {"contact_face": "(001)", "contact_strains_percent": [4.7, -3.8], "area_angstrom2": 55.4, "formula": "B96Ge24N96Ni32", "electron_barrier_eV": 3.08, "hole_barrier_eV": 2.7, "interface_energy_J_per_m2": 4.0, "k_mesh": [4, 4, 1], "largest_force_eV_per_angstrom": 0.319, "relaxation_settled": true, "thickest_mixed_layer_angstrom": 0.0, "contact_atoms": 56, "contact_atoms_over_3.6_angstrom_from_the_semiconductors": 36, "structure_from_the_learned_potential": {"lattice_angstrom": [[5.11, 3.613, 0.0], [-5.11, 7.227, 0.0], [-1.286, -1.795, 34.262]], "species": ["Ni", "Ni", "Ni", "Ge", "Ge", "Ge", "Ge", "Ge", "Ge", "Ni", "Ni", "Ni", "Ni", "Ni", "Ni", "Ni", "N", "N", "N", "N", "B", "B", "N", "N", "B", "B", "B", "B", "N", "B", "B", "N", "N", "N", "N", "B", "B", "B", "N", "B", "N", "N", "N", "B", "N", "B", "N", "B", "N", "B", "B", "B", "B", "B", "B", "B", "N", "N", "B", "N", "N", "B", "N", "N", "B", "N", "N", "N", "B", "B", "B", "B", "N", "N", "N", "B", "N", "N", "N", "N", "N", "N", "B", "B", "B", "B", "B", "B", "N", "N", "N", "N", "N", "N", "B", "B", "B", "B", "B", "B", "N", "N", "N", "N", "N", "N", "B", "B", "B", "B", "B", "B", "N", "N", "N", "N", "N", "N", "B", "B", "B", "B", "B", "B", "N", "N", "N", "N", "N", "N", "B", "B", "B", "B", "B", "B", "N", "N", "N", "N", "N", "N", "B", "B", "B", "B", "B", "B", "B", "B", "B", "N", "N", "N", "N", "N", "B", "B", "N", "B", "N", "N", "N", "B", "N", "N", "B", "B", "B", "B", "N", "B", "B", "B", "N", "B", "B", "N", "N", "B", "B", "N", "N", "N", "B", "N", "B", "B", "N", "N", "B", "N", "N", "B", "B", "N", "B", "B", "B", "B", "N", "N", "B", "B", "N", "N", "N", "N", "Ni", "Ni", "Ni", "Ni", "Ni", "Ni", "Ni", "Ge", "Ge", "Ge", "Ge", "Ge", "Ge", "Ni", "Ni", "Ni", "Ni", "Ni", "Ni", "Ge", "Ge", "Ge", "Ge", "Ge", "Ge", "Ni", "Ni", "Ni", "Ni", "Ni", "Ni", "Ge", "Ge", "Ge", "Ge", "Ge", "Ge", "Ni", "Ni", "Ni"], "cartesian_positions_angstrom": [[-0.192, 4.606, -14.302], [-3.716, 5.737, -13.924], [3.309, 3.21, -13.867], [0.288, 0.512, -13.206], [-1.51, 6.422, -13.257], [1.912, 4.988, -13.234], [-0.554, 3.693, -12.151], [0.904, 8.034, -12.036], [2.508, 1.725, -12.163], [-0.456, 9.972, -11.486], [0.303, 5.704, -11.602], [2.658, 6.33, -11.441], [-2.216, 5.272, -11.294], [0.191, 1.73, -11.233], [2.051, 3.873, -11.14], [-1.169, 7.555, -10.973], [-2.534, 6.285, -9.546], [0.011, 9.887, -9.552], [-0.028, 6.263, -9.552], [2.533, 2.696, -9.517], [-1.284, 9.114, -9.513], [1.284, 5.471, -9.524], [-0.008, 2.596, -9.483], [2.56, 6.26, -9.513], [-3.815, 5.568, -9.426], [-1.285, 5.493, -9.417], [-1.284, 1.894, -9.378], [1.281, 1.915, -9.382], [1.286, 8.118, -8.341], [0.003, 7.237, -8.32], [0.001, -0.011, -8.308], [-1.272, 4.474, -8.305], [-1.285, 8.113, -8.302], [1.277, 4.479, -8.311], [-3.812, 8.092, -8.29], [0.008, 3.604, -8.302], [-2.54, 7.234, -8.28], [-2.555, 3.614, -8.302], [3.823, 4.46, -8.292], [2.551, 3.596, -8.281], [0.007, 6.318, -7.026], [0.001, 9.92, -7.015], [-2.545, 6.304, -7.023], [-3.829, 5.416, -7.005], [0.003, 2.691, -7.01], [-1.267, 5.406, -7.0], [2.554, 2.698, -7.005], [1.279, 5.405, -7.016], [2.555, 6.306, -7.019], [-1.277, 9.024, -6.997], [-1.275, 1.79, -6.994], [1.284, 1.795, -6.977], [-0.002, 7.224, -5.738], [0.005, 3.613, -5.733], [0.005, -0.007, -5.728], [-2.547, 7.214, -5.726], [1.279, 8.12, -5.75], [1.279, 4.512, -5.753], [-2.548, 3.609, -5.739], [-1.277, 4.514, -5.743], [3.838, 4.506, -5.744], [2.555, 3.613, -5.723], [1.283, 0.891, -5.734], [-1.275, 8.122, -5.74], [1.286, 5.421, -4.471], [-2.555, 6.32, -4.458], [0.004, 6.328, -4.469], [2.563, 6.328, -4.47], [-1.274, 5.421, -4.457], [-1.27, 1.806, -4.461], [-3.829, 5.418, -4.456], [-1.275, 9.03, -4.456], [0.006, 2.716, -4.46], [2.561, 2.708, -4.46], [0.001, 9.932, -4.465], [1.284, 1.807, -4.452], [1.278, 8.13, -3.194], [1.278, 0.903, -3.194], [3.832, 4.517, -3.194], [-1.278, 4.517, -3.194], [-1.278, 8.13, -3.194], [1.278, 4.517, -3.194], [-2.555, 7.227, -3.194], [2.555, 3.613, -3.194], [0.0, 3.613, -3.194], [0.0, 7.227, -3.194], [-5.11, 7.227, -3.194], [-2.555, 3.613, -3.194], [-2.555, 6.323, -1.916], [2.555, 2.71, -1.916], [0.0, 2.71, -1.916], [0.0, 6.323, -1.916], [0.0, 9.936, -1.916], [2.555, 6.323, -1.916], [-1.278, 9.033, -1.916], [-1.278, 1.807, -1.916], [1.278, 5.42, -1.916], [-3.832, 5.42, -1.916], [1.278, 1.807, -1.916], [-1.278, 5.42, -1.916], [-1.278, 8.13, -0.639], [3.832, 4.517, -0.639], [1.278, 4.517, -0.639], [1.278, 8.13, -0.639], [1.278, 0.903, -0.639], [-1.278, 4.517, -0.639], [-5.11, 7.227, -0.639], [0.0, 3.613, -0.639], [-2.555, 3.613, -0.639], [-2.555, 7.227, -0.639], [2.555, 3.613, -0.639], [0.0, 7.227, -0.639], [0.0, 9.936, 0.639], [0.0, 2.71, 0.639], [2.555, 6.323, 0.639], [-2.555, 6.323, 0.639], [2.555, 2.71, 0.639], [0.0, 6.323, 0.639], [1.278, 1.807, 0.639], [1.278, 5.42, 0.639], [-1.278, 5.42, 0.639], [-1.278, 9.033, 0.639], [-1.278, 1.807, 0.639], [-3.832, 5.42, 0.639], [1.278, 0.903, 1.916], [1.278, 4.517, 1.916], [-1.278, 4.517, 1.916], [-1.278, 8.13, 1.916], [3.832, 4.517, 1.916], [1.278, 8.13, 1.916], [2.555, 3.613, 1.916], [-2.555, 3.613, 1.916], [0.0, 7.227, 1.916], [-5.11, 7.227, 1.916], [0.0, 3.613, 1.916], [-2.555, 7.227, 1.916], [2.555, 2.71, 3.194], [2.555, 6.323, 3.194], [0.0, 6.323, 3.194], [0.0, 9.936, 3.194], [0.0, 2.71, 3.194], [-2.555, 6.323, 3.194], [-1.278, 1.807, 3.194], [-1.278, 5.42, 3.194], [-3.832, 5.42, 3.194], [1.278, 1.807, 3.194], [1.278, 5.42, 3.194], [-1.278, 9.033, 3.194], [-2.555, 3.616, 4.454], [0.001, 7.229, 4.454], [-2.551, 7.23, 4.459], [1.277, 8.133, 4.462], [-1.28, 4.523, 4.462], [3.836, 4.518, 4.463], [1.28, 4.52, 4.463], [-1.276, 8.136, 4.464], [0.002, 3.619, 4.459], [0.004, 0.0, 4.458], [1.28, 0.907, 4.468], [2.558, 3.614, 4.462], [-2.553, 6.322, 5.744], [0.003, 6.323, 5.737], [2.55, 6.324, 5.741], [-1.273, 5.421, 5.728], [-0.001, 2.707, 5.743], [0.004, 9.934, 5.746], [-3.828, 5.421, 5.725], [1.278, 5.418, 5.73], [-1.28, 1.806, 5.729], [-1.277, 9.032, 5.735], [2.552, 2.706, 5.754], [1.275, 1.806, 5.733], [-2.555, 3.613, 6.987], [0.001, 7.219, 6.99], [-1.278, 4.508, 7.006], [0.0, 3.608, 7.003], [-2.554, 7.223, 7.009], [-1.278, 8.125, 7.024], [1.274, 8.132, 7.017], [2.552, 3.602, 7.009], [0.001, -0.002, 6.994], [3.828, 4.498, 7.015], [1.281, 4.508, 7.025], [1.279, 0.899, 7.023], [-1.289, 5.419, 8.284], [-0.013, 6.283, 8.292], [-1.28, 9.038, 8.316], [-1.272, 1.819, 8.284], [-2.565, 6.308, 8.311], [2.558, 6.297, 8.301], [-3.833, 5.437, 8.311], [-0.004, 2.698, 8.306], [-0.005, 9.916, 8.304], [1.266, 5.421, 8.317], [1.273, 1.804, 8.328], [2.551, 2.697, 8.348], [-2.566, 3.736, 9.389], [-0.004, 7.32, 9.384], [-0.016, 0.092, 9.427], [2.565, 3.766, 9.435], [-1.266, 8.075, 9.529], [1.261, 8.045, 9.496], [-2.544, 7.289, 9.534], [-0.008, 3.701, 9.522], [-1.305, 4.509, 9.522], [3.84, 4.494, 9.566], [1.283, 4.484, 9.562], [-3.857, 8.075, 9.569], [0.103, 2.147, 10.985], [-1.8, 5.687, 11.152], [1.48, 7.165, 11.246], [4.17, 3.471, 11.308], [-1.173, 8.146, 11.452], [-3.531, 7.522, 11.616], [0.826, 4.565, 11.501], [-1.319, 3.548, 12.178], [2.178, 2.623, 12.05], [0.726, 9.123, 12.166], [-1.918, 6.812, 13.246], [-0.235, 1.01, 13.268], [1.568, 5.943, 13.22], [-0.524, 5.031, 13.884], [2.671, 3.941, 13.937], [-4.024, 6.423, 14.316], [0.13, 7.678, 14.009], [-1.497, 2.683, 14.471], [1.968, 1.512, 14.165], [-1.074, 9.508, 15.116], [-2.728, 4.607, 15.057], [0.689, 3.37, 15.146], [-3.666, 7.711, 16.257], [-0.25, 6.262, 16.067], [3.139, 4.818, 16.218], [0.03, 2.19, 17.117], [-1.502, 8.134, 17.027], [2.042, 6.842, 16.995], [4.599, 3.227, 17.28], [-2.528, 5.804, 17.156], [1.055, 4.52, 17.25], [0.581, 8.43, 18.058], [-1.109, 4.098, 18.017], [2.305, 2.648, 18.211], [-0.183, 0.995, 19.218], [-1.875, 6.983, 19.131], [1.474, 5.898, 19.159], [-4.064, 6.298, 19.803], [-0.591, 5.126, 20.111], [2.669, 4.066, 20.269]]}, "structure_relaxed_in_r2scan": {"lattice_angstrom": [[5.11, 3.613, 0.0], [-5.11, 7.227, 0.0], [-1.232, -1.793, 34.24]], "species": ["Ni", "Ni", "Ni", "Ge", "Ge", "Ge", "Ge", "Ge", "Ge", "Ni", "Ni", "Ni", "Ni", "Ni", "Ni", "Ni", "N", "N", "N", "N", "B", "B", "N", "N", "B", "B", "B", "B", "N", "B", "B", "N", "N", "N", "N", "B", "B", "B", "N", "B", "N", "N", "N", "B", "N", "B", "N", "B", "N", "B", "B", "B", "B", "B", "B", "B", "N", "N", "B", "N", "N", "B", "N", "N", "B", "N", "N", "N", "B", "B", "B", "B", "N", "N", "N", "B", "N", "N", "N", "N", "N", "N", "B", "B", "B", "B", "B", "B", "N", "N", "N", "N", "N", "N", "B", "B", "B", "B", "B", "B", "N", "N", "N", "N", "N", "N", "B", "B", "B", "B", "B", "B", "N", "N", "N", "N", "N", "N", "B", "B", "B", "B", "B", "B", "N", "N", "N", "N", "N", "N", "B", "B", "B", "B", "B", "B", "N", "N", "N", "N", "N", "N", "B", "B", "B", "B", "B", "B", "B", "B", "B", "N", "N", "N", "N", "N", "B", "B", "N", "B", "N", "N", "N", "B", "N", "N", "B", "B", "B", "B", "N", "B", "B", "B", "N", "B", "B", "N", "N", "B", "B", "N", "N", "N", "B", "N", "B", "B", "N", "N", "B", "N", "N", "B", "B", "N", "B", "B", "B", "B", "N", "N", "B", "B", "N", "N", "N", "N", "Ni", "Ni", "Ni", "Ni", "Ni", "Ni", "Ni", "Ge", "Ge", "Ge", "Ge", "Ge", "Ge", "Ni", "Ni", "Ni", "Ni", "Ni", "Ni", "Ge", "Ge", "Ge", "Ge", "Ge", "Ge", "Ni", "Ni", "Ni", "Ni", "Ni", "Ni", "Ge", "Ge", "Ge", "Ge", "Ge", "Ge", "Ni", "Ni", "Ni"], "cartesian_positions_angstrom": [[-0.245, 4.564, -14.518], [-3.84, 5.741, -13.945], [3.268, 3.221, -13.911], [0.216, 0.537, -13.224], [-1.554, 6.334, -13.308], [1.766, 4.924, -13.226], [-0.658, 3.754, -12.25], [0.786, 8.07, -11.997], [2.421, 1.77, -12.23], [-0.578, 10.018, -11.493], [0.199, 5.738, -11.483], [2.598, 6.275, -11.449], [-2.298, 5.262, -11.274], [0.111, 1.774, -11.278], [1.964, 3.845, -11.202], [-1.324, 7.584, -11.074], [-2.527, 6.318, -9.57], [0.005, 9.909, -9.565], [-0.004, 6.267, -9.53], [2.516, 2.721, -9.534], [-1.3, 9.113, -9.569], [1.301, 5.461, -9.535], [-0.01, 2.64, -9.508], [2.57, 6.269, -9.507], [-3.809, 5.558, -9.487], [-1.27, 5.506, -9.443], [-1.274, 1.896, -9.411], [1.269, 1.931, -9.412], [1.285, 8.131, -8.337], [0.005, 7.254, -8.343], [-0.009, -0.0, -8.335], [-1.279, 4.502, -8.307], [-1.275, 8.128, -8.319], [1.272, 4.494, -8.306], [-3.832, 8.109, -8.316], [-0.002, 3.626, -8.314], [-2.545, 7.256, -8.315], [-2.554, 3.629, -8.329], [3.826, 4.481, -8.299], [2.548, 3.609, -8.299], [0.0, 6.33, -7.037], [-0.002, 9.93, -7.027], [-2.555, 6.324, -7.024], [-3.833, 5.426, -7.021], [0.001, 2.701, -7.012], [-1.276, 5.429, -7.014], [2.554, 2.7, -7.01], [1.27, 5.421, -7.03], [2.554, 6.318, -7.026], [-1.279, 9.028, -7.026], [-1.276, 1.804, -7.012], [1.279, 1.803, -7.003], [0.004, 7.216, -5.753], [0.005, 3.608, -5.746], [0.002, -0.006, -5.749], [-2.546, 7.222, -5.742], [1.281, 8.121, -5.753], [1.276, 4.52, -5.748], [-2.55, 3.607, -5.753], [-1.273, 4.517, -5.75], [3.828, 4.51, -5.745], [2.547, 3.605, -5.747], [1.282, 0.894, -5.742], [-1.267, 8.119, -5.75], [1.275, 5.42, -4.469], [-2.556, 6.315, -4.469], [-0.004, 6.324, -4.467], [2.551, 6.323, -4.473], [-1.277, 5.416, -4.468], [-1.283, 1.805, -4.466], [-3.837, 5.418, -4.473], [-1.279, 9.029, -4.476], [-0.003, 2.706, -4.467], [2.556, 2.713, -4.464], [-0.002, 9.936, -4.467], [1.28, 1.808, -4.468], [1.278, 8.13, -3.194], [1.278, 0.903, -3.194], [3.832, 4.517, -3.194], [-1.278, 4.517, -3.194], [-1.278, 8.13, -3.194], [1.278, 4.517, -3.194], [-2.555, 7.227, -3.194], [2.555, 3.613, -3.194], [0.0, 3.613, -3.194], [0.0, 7.227, -3.194], [-5.11, 7.227, -3.194], [-2.555, 3.613, -3.194], [-2.555, 6.323, -1.916], [2.555, 2.71, -1.916], [0.0, 2.71, -1.916], [0.0, 6.323, -1.916], [0.0, 9.936, -1.916], [2.555, 6.323, -1.916], [-1.278, 9.033, -1.916], [-1.278, 1.807, -1.916], [1.278, 5.42, -1.916], [-3.832, 5.42, -1.916], [1.278, 1.807, -1.916], [-1.278, 5.42, -1.916], [-1.278, 8.13, -0.639], [3.832, 4.517, -0.639], [1.278, 4.517, -0.639], [1.278, 8.13, -0.639], [1.278, 0.903, -0.639], [-1.278, 4.517, -0.639], [-5.11, 7.227, -0.639], [0.0, 3.613, -0.639], [-2.555, 3.613, -0.639], [-2.555, 7.227, -0.639], [2.555, 3.613, -0.639], [0.0, 7.227, -0.639], [0.0, 9.936, 0.639], [0.0, 2.71, 0.639], [2.555, 6.323, 0.639], [-2.555, 6.323, 0.639], [2.555, 2.71, 0.639], [0.0, 6.323, 0.639], [1.278, 1.807, 0.639], [1.278, 5.42, 0.639], [-1.278, 5.42, 0.639], [-1.278, 9.033, 0.639], [-1.278, 1.807, 0.639], [-3.832, 5.42, 0.639], [1.278, 0.903, 1.916], [1.278, 4.517, 1.916], [-1.278, 4.517, 1.916], [-1.278, 8.13, 1.916], [3.832, 4.517, 1.916], [1.278, 8.13, 1.916], [2.555, 3.613, 1.916], [-2.555, 3.613, 1.916], [0.0, 7.227, 1.916], [-5.11, 7.227, 1.916], [0.0, 3.613, 1.916], [-2.555, 7.227, 1.916], [2.555, 2.71, 3.194], [2.555, 6.323, 3.194], [0.0, 6.323, 3.194], [0.0, 9.936, 3.194], [0.0, 2.71, 3.194], [-2.555, 6.323, 3.194], [-1.278, 1.807, 3.194], [-1.278, 5.42, 3.194], [-3.832, 5.42, 3.194], [1.278, 1.807, 3.194], [1.278, 5.42, 3.194], [-1.278, 9.033, 3.194], [-2.558, 3.614, 4.469], [-0.006, 7.225, 4.471], [-2.556, 7.233, 4.47], [1.272, 8.131, 4.469], [-1.28, 4.519, 4.466], [3.827, 4.514, 4.47], [1.275, 4.516, 4.472], [-1.278, 8.136, 4.474], [-0.003, 3.613, 4.471], [-0.004, 0.001, 4.469], [1.272, 0.907, 4.469], [2.55, 3.61, 4.474], [-2.552, 6.322, 5.742], [-0.004, 6.319, 5.751], [2.554, 6.32, 5.747], [-1.28, 5.409, 5.751], [-0.0, 2.704, 5.744], [0.002, 9.938, 5.749], [-3.829, 5.418, 5.748], [1.278, 5.418, 5.752], [-1.278, 1.806, 5.747], [-1.278, 9.033, 5.754], [2.553, 2.707, 5.757], [1.275, 1.802, 5.754], [-2.55, 3.618, 7.006], [-0.001, 7.233, 7.011], [-1.272, 4.509, 7.016], [0.003, 3.611, 7.024], [-2.562, 7.229, 7.022], [-1.285, 8.13, 7.026], [1.279, 8.124, 7.014], [2.557, 3.628, 7.023], [0.007, 0.015, 7.012], [3.838, 4.521, 7.03], [1.276, 4.513, 7.028], [1.281, 0.913, 7.035], [-1.282, 5.42, 8.303], [-0.003, 6.292, 8.296], [-1.277, 9.059, 8.322], [-1.267, 1.843, 8.314], [-2.556, 6.306, 8.298], [2.558, 6.307, 8.314], [-3.831, 5.444, 8.308], [-0.001, 2.71, 8.314], [-0.002, 9.93, 8.307], [1.273, 5.427, 8.33], [1.284, 1.841, 8.336], [2.564, 2.717, 8.337], [-2.564, 3.748, 9.403], [-0.002, 7.324, 9.404], [0.011, 0.101, 9.437], [2.575, 3.76, 9.482], [-1.265, 8.088, 9.499], [1.263, 8.062, 9.493], [-2.529, 7.273, 9.527], [-0.018, 3.697, 9.562], [-1.313, 4.529, 9.537], [3.858, 4.517, 9.565], [1.281, 4.5, 9.561], [-3.832, 8.083, 9.525], [-0.034, 2.178, 11.069], [-1.866, 5.666, 11.196], [1.397, 7.205, 11.271], [4.1, 3.47, 11.271], [-1.225, 8.097, 11.444], [-3.622, 7.561, 11.485], [0.708, 4.613, 11.486], [-1.4, 3.592, 12.227], [2.074, 2.667, 11.995], [0.633, 9.187, 12.245], [-2.047, 6.745, 13.223], [-0.258, 0.929, 13.306], [1.514, 5.968, 13.218], [-0.544, 5.041, 13.909], [2.57, 3.948, 13.947], [-4.058, 6.386, 14.518], [0.009, 7.665, 13.975], [-1.557, 2.671, 14.488], [1.971, 1.477, 14.05], [-1.147, 9.494, 15.08], [-2.807, 4.539, 15.1], [0.622, 3.303, 15.123], [-3.661, 7.926, 16.255], [-0.228, 6.299, 16.09], [3.116, 4.736, 16.218], [-0.15, 2.253, 17.128], [-1.512, 8.133, 17.052], [2.172, 6.797, 17.072], [4.728, 3.183, 17.16], [-2.704, 5.868, 17.117], [1.041, 4.519, 17.195], [0.564, 8.35, 18.024], [-1.109, 4.311, 17.983], [2.334, 2.689, 18.151], [-0.237, 0.917, 19.139], [-1.911, 6.914, 19.12], [1.432, 5.885, 19.16], [-4.087, 6.283, 19.752], [-0.558, 5.089, 20.182], [2.586, 4.052, 20.263]]}}], "notes_on_the_results": {"notes": ["the search could add or remove atoms at the chemical potentials given, as if from a reservoir, and the interface energy includes what that gained; had the two crystals been their only source, with pure elements left over, the same cells would give 4.00 J/m², or less if those elements reacted in turn"]}, "run_times": ["structure search with the learned potential PET-MAD, 3 runs (164 to 248 atoms): 1,241 to 2,603 s each on 16 vCPUs (AMD EPYC).", "r²SCAN relaxation in our DFT code, 3 runs (164 to 248 atoms): 293 to 786 s each on 16 vCPUs (AMD EPYC).", "r²SCAN single point in our DFT code (164 atoms): 876 s on 16 vCPUs (Intel Xeon).", "r²SCAN single point in our DFT code, 2 runs (244 to 248 atoms): 200 to 211 s each on 16 vCPUs (AMD EPYC)."]}